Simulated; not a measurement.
{"formula": "Ce2Co12P7", "space_group": "P-6", "property": "magnetic moments under pressure", "method": {"name": "r²SCAN, from cells of slightly less and more volume with the shape and atoms relaxed, at 0 K", "program": "dft", "known_error": "In our tests of r²SCAN on three strongly magnetic metals, the net moment's fall with pressure was within 12% of the measured one in two of them, but three times too small in YFe₂, and in 29 crystals whose d ln m/d ln V was 1 or more, another meta-GGA found no magnetic order in half, and typically differed by a factor of two in the rest."}, "notes": ["The remaining notes are on the crystal's structure and ground state.", "r²SCAN leaves the 4f electron of trivalent Ce at the Fermi level, which can make an insulator a metal. A partly filled 4f shell has several states in r²SCAN, and a calculation can end in one that is up to 0.1 eV per atom above the lowest. r²SCAN puts the magnetic metals Cr, Fe and Co too low in energy beside many of their compounds, so one that has been made can seem unstable, most of all where that element is among its competing phases.", "r²SCAN can give a metal moments that are too large, or that the real one lacks, and can choose the wrong order."], "caution": "Some of these results are doubtful; see the notes after them.", "structure": {"cell": {"a": 8.971, "c": 3.64}, "sites": [["Ce", "1a", 0, 0, 0], ["Ce", "1d", "1/3", "2/3", 0.5], ["Co", "3j", 0.1017, 0.3947, 0], ["Co", "3j", 0.3962, 0.211, 0], ["Co", "3k", 0.0453, 0.7661, 0.5], ["Co", "3k", 0.539, 0.1003, 0.5], ["P", "1e", "2/3", "1/3", 0], ["P", "3j", 0.0688, 0.6297, 0], ["P", "3k", 0.2674, 0.0386, 0.5]], "relaxed_in": "r²SCAN", "starting_structure": "a calculated one from the Materials Project"}, "values": {"log_moment_slope_with_log_volume": 1.99, "hydrostatic_bulk_modulus_GPa": 201}, "ground_state": {"method": "r²SCAN", "program": "dft", "energy_above_hull_meV_per_atom": 2, "magnetic_order": "ferromagnetic"}, "notes_on_the_results": {"notes": ["With 2% less and more volume (steps of 0.02 in ln V), and the shape and atoms relaxed, in the same magnetic order, the pressure changes by +4.23 and −3.81 GPa, which is a bulk modulus of 201 GPa. Each 1% of volume changes a by 0.30% and c by 0.40%.", "The integral of the spin density's size, which is 0.50 μB per atom, changes by −3.59% when squeezed and by +4.39% when stretched, so d ln m/d ln V is 1.99. The net moment changes by −0.076 and +0.122 μB per formula unit.", "Its elastic constants didn't settle whether the structure is mechanically stable, and these results are for it with its symmetry kept."]}, "run_times": {"this_property": ["r²SCAN relaxation in a fixed cell, 5 runs (21 atoms, 504 k-points, spin-polarised): from 8.9 min (4 steps) to 14 min (5 steps) on 16 vCPUs (AMD EPYC), summing to 59 min."]}}